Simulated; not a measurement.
{"formula": "Ag3Cl2F3", "space_group": "Cm", "property": "electric field gradients and quadrupole couplings", "method": {"name": "r²SCAN", "program": "dft", "known_error": "In our tests on 74 crystals, none a known magnet or with a U, 83 quadrupole couplings lay typically 10% from the measured ones, but small ones can be far off, and in four salts with nearly degenerate d orbitals Fe's Mössbauer splittings were mostly 1.6 to 3 times too large."}, "notes": ["The gradients are for atoms at rest. Vzz is the tensor's principal value of largest size. A coupling is the size of eQVzz/h, for the isotope's tabulated quadrupole moment Q (Stone, IAEA, INDC(NDS)-0833, 2021). A site's number counts its element's sites in the structure's order.", "The gradients are those of the magnetic state, whose order, uneven filling of the orbitals or slight distortion can give a site a gradient or an asymmetry that the structure's symmetry forbids. Where it makes a site's atoms differ, the largest is given. An NQR line leaves out the hyperfine field of that order, which would split it.", "The remaining notes are on the crystal's structure and ground state.", "Without a U, r²SCAN can turn an insulating oxide or halide with moments into a metal.", "r²SCAN can give a metal moments that are too large, or that the real one lacks, and can choose the wrong order."], "caution": "Some of these results are doubtful; see the notes after them.", "values": {"sites": {"Ag1": {"Vzz_1e21_V_per_m2": 6.23, "asymmetry": 0.28}, "Ag2": {"Vzz_1e21_V_per_m2": 4.81, "asymmetry": 0.53}, "Ag3": {"Vzz_1e21_V_per_m2": -9.86, "asymmetry": 0.51}, "Ag4": {"Vzz_1e21_V_per_m2": -7.2, "asymmetry": 0.44}, "Ag5": {"Vzz_1e21_V_per_m2": 8.79, "asymmetry": 0.27}, "Ag6": {"Vzz_1e21_V_per_m2": 7.84, "asymmetry": 0.07}, "Cl1": {"Vzz_1e21_V_per_m2": -15.2, "asymmetry": 0.86, "Vzz_axis": "at 89° to its shortest bond (to Ag)", "isotope": "35Cl", "quadrupole_coupling_size_MHz": 29.9, "highest_NQR_line_MHz": 16.7}, "Cl2": {"Vzz_1e21_V_per_m2": -14.9, "asymmetry": 0.6, "Vzz_axis": "at 88° to its shortest bond (to Ag)", "isotope": "35Cl", "quadrupole_coupling_size_MHz": 29.5, "highest_NQR_line_MHz": 15.6}, "Cl3": {"Vzz_1e21_V_per_m2": 7.84, "asymmetry": 0.86, "Vzz_axis": "along b (towards a neighbouring Ag)", "isotope": "35Cl", "quadrupole_coupling_size_MHz": 15.5, "highest_NQR_line_MHz": 8.64}, "Cl4": {"Vzz_1e21_V_per_m2": 20.4, "asymmetry": 0.77, "Vzz_axis": "towards a neighbouring Ag", "isotope": "35Cl", "quadrupole_coupling_size_MHz": 40.4, "highest_NQR_line_MHz": 22.1}, "F1": {"Vzz_1e21_V_per_m2": 11.2, "asymmetry": 0.16}, "F2": {"Vzz_1e21_V_per_m2": 10.4, "asymmetry": 0.45}, "F3": {"Vzz_1e21_V_per_m2": 10.7, "asymmetry": 0.0}, "F4": {"Vzz_1e21_V_per_m2": 11.1, "asymmetry": 0.79}, "F5": {"Vzz_1e21_V_per_m2": 11.7, "asymmetry": 0.75}, "F6": {"Vzz_1e21_V_per_m2": 14.7, "asymmetry": 0.51}}}, "structure": {"cell": {"a": 11.38, "b": 5.025, "c": 11.157, "beta": 93.63}, "sites": [["Ag", "2a", 0, 0, 0], ["Ag", "2a", -0.0025, 0, 0.6537], ["Ag", "2a", 0.0693, 0, 0.3376], ["Ag", "2a", 0.6616, 0, 0.8467], ["Ag", "2a", 0.7008, 0, 0.5321], ["Ag", "2a", 0.7371, 0, 0.1847], ["Cl", "2a", 0.2336, 0, 0.1948], ["Cl", "2a", 0.511, 0, 0.9971], ["Cl", "2a", 0.517, 0, 0.6624], ["Cl", "2a", 0.8937, 0, 0.4453], ["F", "2a", 0.0845, 0, 0.8334], ["F", "2a", 0.1641, 0, 0.5028], ["F", "2a", 0.6328, 0, 0.3427], ["F", "2a", 0.7885, 0, 0.7154], ["F", "2a", 0.7868, 0, 0.9953], ["F", "2a", 0.9567, 0, 0.1854]], "relaxed_in": "r²SCAN", "starting_structure": "a calculated one from the Alexandria database"}, "ground_state": {"method": "r²SCAN", "program": "dft", "energy_above_hull_meV_per_atom": 39, "magnetic_order": "ferrimagnetic", "kind_of_order_is_decided_in_this_method": false}, "notes_on_the_results": {"notes": ["By Löwdin's projections, Cl1's p orbital along the axis of Vzz holds 1.97 electrons, and the two across it 1.75 each on average; Cl2's p orbital along the axis of Vzz holds 1.97 electrons, and the two across it 1.74 each on average; Cl4's p orbital along the axis of Vzz holds 1.60 electrons, and the two across it 1.91 each on average. These counts move charge from anions to cations, so they compare only between sites with like neighbours, and to about 0.03 electron. In our tests such counts followed large changes of a gradient, but not always those of about 10%.", "At Ag1, Ag2, Ag3, Ag4, Ag5, Ag6, F1, F2, F3, F4, F5 and F6, a coarser mesh of k-points may change the gradient by up to a quarter, or by 0.04 × 10²¹ V/m² where it is small.", "Where the asymmetry is near 1, Vzz's sign and axis say little.", "The remaining notes are on the crystal's structure and ground state.", "The magnetic order is undecided, since the lowest states are too close to rank with confidence."]}, "run_times": {"this_property": ["r²SCAN single point with electric field gradients, 2 runs (16 atoms, spin-polarised): 3.7 min (300 k-points) and 10 min (648 k-points) on 16 vCPUs (Intel Xeon).", "r²SCAN single point (16 atoms, 300 k-points, spin-polarised): 4.3 min on 16 vCPUs (Intel Xeon).", "Together these used 4.9 vCPU-hours."]}}